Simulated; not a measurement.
{"formula": "Ta2VO6", "space_group": "P4_2/mnm", "property": "a calculation that gave no result", "of": {"calculation": "magnetocrystalline anisotropy", "settings": {"functional": "r2SCAN", "self-consistent": false}}, "method": {"name": "magnetocrystalline anisotropy, for the crystal as relaxed in r²SCAN+U (U = 1 eV on V)", "program": "dft"}, "notes": ["The remaining notes are on the crystal's structure and ground state.", "In our tests on oxides, the gap in r²SCAN with a U missed measured ones by 0.5 eV on average, and was about as often too wide as too narrow.", "r²SCAN+U can choose the wrong magnetic order, or give one to a crystal that really has none."], "caution": "The crystal's structure or ground state is in some doubt; see the notes after the results.", "structure": {"cell": {"a": 4.778, "c": 9.149}, "sites": [["Ta", "4e", 0, 0, 0.3306], ["V", "2a", 0, 0, 0], ["O", "4f", 0.313, 0.313, 0], ["O", "8j", 0.2951, 0.2951, 0.3233]], "relaxed_in": "r²SCAN+U (U = 1 eV on V)", "starting_structure": "a measured one from the Crystallography Open Database"}, "ground_state": {"method": "r²SCAN+U", "program": "dft", "energy_above_hull_meV_per_atom": 0, "magnetic_order": "antiferromagnetic"}, "notes_on_the_results": {"notes": ["The anisotropy is not settled, since the spins' response to spin–orbit coupling comes out unstable. An unstable response may be the method's fault, or the calculated collinear order may be no minimum.", "The remaining notes are on the crystal's structure and ground state.", "Its volume ends 5% larger than in the measured structure from which it began, which is beyond the usual error.", "The lowest calculated mixture of competing phases rests on the fitted energy of V, with which that metal's compounds are usually off by 0.1 eV for each of its atoms, and seldom by over 0.3. Alloys and other metal-rich compounds of V are left out in r²SCAN+U, and one of them might lower the mixture."]}, "run_times": {"this_calculation": ["r²SCAN single point with force-theorem magnetic anisotropy, stopped by an error, 3 runs (36 atoms, 32 k-points, spin-polarised): 2.0 to 2.2 min each on 16 vCPUs (AMD EPYC), summing to 6.3 min."]}}